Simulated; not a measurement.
{"reaction": "[Cu(CH₂N₅)(H₂O)₅]⁺ + e⁻ ⇌ [Cu(CH₂N₅)(H₂O)] + 4 H₂O", "what": "Reduction of Cu(II) with 1 × 5-aminotetrazolate, at a net charge of +1, to Cu(I), with no proton", "ligand": {"name": "5-aminotetrazolate", "as_a_neutral_molecule": "CH₃N₅", "SMILES_without_its_movable_protons,_and_with_its_donors_numbered": "Nc1[n-:1][n:2][n:3][n:4]1"}, "about": "An equilibrium in water at 25 °C and infinite dilution, of the sort that decides what wet etches, cleans and polishes dissolve and keep in solution. A complex here has one central atom, and is given in its lowest form found, with whatever number of bound waters that has. Ions and ligands are crossed to fill series, so many of these species would really precipitate, polymerise or react further, or form too slowly to be seen, and none of that is considered.", "series": ["Reduction of M(II) with 1 × 5-aminotetrazolate, at a net charge of +1, to M(I), with no proton", "Reduction of Cu(II) with 1 × L, at a net charge of +1, to Cu(I), with no proton", "Reduction of Cu(II) with n × 5-aminotetrazolate, at a net charge of +2 − n, to Cu(I), with no proton", "Reduction of Cu(II) with 1 × 5-aminotetrazolate, at a net charge of q, to Cu(I), with no proton"], "method": {"solvent": "There are two models of the water, both inside a continuum. The fuller one gives each solute 12 explicit outer waters, beyond any that are bound to its centre. The other has no outer waters. The continuum has no hydrogen bonds, and hydrates small or highly charged ions too weakly, so without outer waters a reaction that neutralises charge is often too favourable by many powers of ten.", "structures": "The learned potential OrbMol-v2, with a cheap continuum and corrections from DFT, searched the number of bound waters, the donors, the protons' places, the shape and the conformation. The lowest forms were then relaxed in B3LYP-D4 by PySCF, in C-PCM water with SMD's radii, with def2-SVP on H to F, def2-TZVP on heavier atoms (less the main groups' f functions), and diffuse functions on N, chalcogens and halogens. They were ranked by their free energy in ωB97M-V, the main method, less 8 kJ/mol for each bound water, which is our estimate of its gain from outer waters. The lowest was given outer waters, as were any close second and any likely form with one or two more bound waters, which may last only among outer ones. The lowest of those was then taken, by that method and the potential's vibrations, or by DFT's own where those were in doubt. It's used in every method. The model with no outer waters uses the form from which that cluster was begun, which needn't be its own lowest. Except under its clusters, a species is described below as it is with no outer waters.", "outer_waters": "The learned potential searched about 250 arrangements of the outer waters on that form, and B3LYP-D4 relaxed the whole of the likeliest cluster in which the solute keeps its protons and ligands. Its vibrations are from one-sided differences of DFT's forces, less the potential's estimate of their anharmonic error. A solute X has the chemical potential of X(H₂O)₁₂, less that of (H₂O)₁₂ at a twelfth of the liquid's concentration. One minimum so stands for the liquid's many arrangements. Bound waters may come off as it relaxes, which leaves more than 12 outer ones, and those further ones are subtracted at water's own chemical potential. The solute's conformation isn't searched again among the waters, so it may keep an inner hydrogen bond that they would really open. A free ligand, or an ion with only water's ligands, usually has the mean of two or three independent searches. Any CCSD(T) value with outer waters is ωB97M-V's, plus what CCSD(T) changes in the reaction without them, in which each proton is for this counted as H₃O⁺ less H₂O. There is none if a species has another form among the waters.", "free_energies": "All methods share the terms for nuclear motion: a rigid rotor with B3LYP-D4's unscaled harmonic vibrations, from differences of its forces, with Grimme's free-rotor entropy for modes under about 100 cm⁻¹. Small imaginary wavenumbers, which waters' nearly free turns often give, count as real. The terms include the spin's multiplicity and the symmetry number, which for a complex and its clusters is that of its donors on the nearest ideal polyhedron, halved if it's chiral and its ligand isn't. A linear complex has the whole molecule's, if that is larger. Other forms, conformers and orbital degeneracy aren't counted. Solutes are at 1 mol/L, and water is the pure liquid.", "energies": "Final energies are single points by PySCF, in the def2-TZVPD basis with density fitting, in SMD's continuum of water at 25 °C, with SMD18's radii for Br and I and at least 2 Å for each metal. Elements past Kr have def2's scalar-relativistic core potentials, and there is no other relativity, no spin–orbit coupling and no counterpoise correction. The second continuum is C-PCM, with 1.2 times the van der Waals radii (1.32 Å for H, and at least 2.4 Å for metals) and no surface tensions. The values in a vacuum are on the same structures. There most ions with two or more negative charges don't bind their last electrons, which only the basis holds in. Open shells are unrestricted. Several fillings of the centre's open shell were tried where its levels lie close.", "water": "With outer waters, a water molecule's chemical potential is the step from (H₂O)₁₂ to (H₂O)₁₃, by the means of about 16 searches of each. Without them, it's that of one molecule in the continuum, at 55.34 mol/L.", "protons": "With outer waters, the proton's chemical potential is calculated, as the step from (H₂O)₁₂ to H⁺(H₂O)₁₂. Without them it isn't calculated: its hydration free energy is −1112.5 kJ/mol, which Tissandier and colleagues derived from measurements (as given by Kelly, Cramer and Truhlar, J. Phys. Chem. B 111, 408).", "electrons": "The electron is at the standard hydrogen electrode, with H₂ gas at 1 bar calculated in the same method.", "properties": "Charges, spins and Wiberg's bond orders are of ωB97M-V's orbitals in SMD, in intrinsic atomic orbitals that are built on the free atoms' Hartree–Fock orbitals. The frontier levels are that calculation's too, where the lowest empty one is often a diffuse state, and the dipole is about the centre of mass.", "tests": "Of 464 species that were searched again with twice the starts, 13 came out over 14 kJ/mol lower with outer waters, which is 2.5 powers of ten in a constant, and 13 as much higher. The largest fall was 25 kJ/mol. Of 925 searches of outer waters on ions that had several, 1 ended over 25 kJ/mol above their middle one, or the lower of two. Such a stray is left out, but wouldn't be noticed in a complex with a ligand, which nearly always has only one. In 189 reactions with no outer waters, ωB97M-V/def2-QZVPPD was 2.9 kJ/mol from the main method on average (4.2% of their free energies' mean size). In 189 reactions with no outer waters, ωB97M-V by Psi4 was 0.9 kJ/mol from the main method on average (1.3% of their free energies' mean size).", "runs": "The runs below include those on rival forms, whose warnings needn't apply to the forms that are used."}, "doubts": ["Some of these results are doubtful; see the notes after them."], "results": [{"model": "with 12 outer waters", "equation": "[Cu(CH₂N₅)(H₂O)₅]⁺ + e⁻ ⇌ [Cu(CH₂N₅)(H₂O)] + 4 H₂O", "known_error": "Against 76 potentials that were measured, or follow from measured constants, ωB97M-V's values with 12 outer waters were 0.20 V off on average (34% of their mean size), with a mean error of +0.12. The other methods' average misses were: PBE0-D3(BJ) 0.19, r²SCAN-D4 0.31, CCSD(T) 0.08 (on 12). Between like-charged cases that differ only in the ion or the ligand, the 104 changes were off by 35% of their measured mean size, and 96% of the 83 of 0.2 V or more had the right sign. Within one oxidation state, the 46 changes were off by 14% of their measured mean size, and 100% of the 35 of 0.2 V or more had the right sign. The check of ωB97M-V, whose marks were 0.3 V, 50% and 85%, was passed. For the 4 with this case's charges, the mean error was +0.19. For the 12 with this ion, the mean error was −0.09, with a standard deviation of 0.09. Too few have this ligand to give an error for those.", "scatter": "Independent searches of one solute's outer waters scatter by about 6 kJ/mol, which here is a standard deviation of about 0.08 in the value.", "standard potential against the hydrogen electrode, in V": {"ωB97M-V": 0.23, "PBE0-D3(BJ)": 0.5, "r²SCAN-D4": 0.19}, "agreement": "The 3 methods agree in sign, and span 0.31, or 135% of ωB97M-V's value. They share the structures and the model of the water, whose errors aren't in that spread."}, {"model": "with no outer waters", "equation": "[Cu(CH₂N₅)(H₂O)₅]⁺ + e⁻ ⇌ [Cu(CH₂N₅)(H₂O)] + 4 H₂O", "known_error": "Against 76 potentials that were measured, or follow from measured constants, ωB97M-V's values with no outer waters were 0.47 V off on average (83% of their mean size), with a mean error of +0.43. The other methods' average misses were: PBE0-D3(BJ) 0.36, r²SCAN-D4 0.27, LC-ωPBE-D3(BJ) 0.44, CCSD(T) 0.29 (on 12). Between like-charged cases that differ only in the ion or the ligand, the 104 changes were off by 29% of their measured mean size, and 99% of the 83 of 0.2 V or more had the right sign. Within one oxidation state, the 46 changes were off by 18% of their measured mean size, and 100% of the 35 of 0.2 V or more had the right sign. The check of ωB97M-V, whose marks were 0.3 V, 50% and 85%, was missed. For the 4 with this case's charges, the mean error was +0.48. For the 12 with this ion, the mean error was +0.38, with a standard deviation of 0.18. Too few have this ligand to give an error for those.", "standard potential against the hydrogen electrode, in V": {"ωB97M-V": 0.82, "PBE0-D3(BJ)": 0.66, "r²SCAN-D4": 0.42, "LC-ωPBE-D3(BJ)": 0.93}, "agreement": "The 4 methods agree in sign, and span 0.51, or 62% of ωB97M-V's value. They share the structures and the model of the water, whose errors aren't in that spread.", "in_another_continuum": {"ωB97M-V in C-PCM": 0.78}}], "free_energy's_parts_kJ_per_mol, with H₂ as the reductant": {"ωB97M-V energy in a vacuum": 1076.7, "ωB97M-V SMD solvation": 96.6, "the protons' cited hydration": -1112.5, "B3LYP-D4 nuclear motion, with spin and symmetry": -139.5, "total with no outer waters": -78.8, "ωB97M-V change to the model with outer waters": 56.1, "total with 12 outer waters": -22.7}, "species": [{"species": "[Cu(CH₂N₅)(H₂O)₅]⁺", "spin": "doublet", "spins_tried": ["doublet"], "ωB97M-V_⟨S²⟩": 0.752, "coordination_number": 6, "shape": "octahedral", "opposite_each_other": ["H₂O and H₂O", "H₂O and H₂O", "H₂O and ring N (like atom 1) of CH₂N₅"], "bonds_to_the_centre": [{"donor": "ring N (like atom 1) of CH₂N₅", "B3LYP-D4_lengths_Å": [1.963], "ωB97M-V_bond_orders": [0.28]}, {"donor": "H₂O", "B3LYP-D4_lengths_Å": [2.018, 2.075, 2.081, 2.323, 2.377], "ωB97M-V_bond_orders": [0.17, 0.16, 0.15, 0.07, 0.06]}], "ωB97M-V_charges_e": {"Cu": 1.43, "CH₂N₅": -0.7, "H₂O, on average": 0.06}, "ωB97M-V_spin_on_the_centre": 0.77, "most_positive_proton": {"on": "O", "ωB97M-V_charge_e": 0.441, "B3LYP-D4_bond_length_Å": 0.972}, "ωB97M-V_levels_eV": {"highest filled": -9.527, "lowest empty": -0.787}, "ωB97M-V_dipole_D": 15.27, "ωB97M-V_SMD_solvation_energy_kJ_per_mol": -372.3, "B3LYP-D4_zero_point_energy_kJ_per_mol": 462.5, "symmetry_number": 4, "searched": {"relaxations by the learned potential": 660, "constitutions ranked by DFT": 90, "forms that DFT began to relax": 10}, "other_forms": [{"form": "[Cu(CH₂N₅)(H₂O)₅]⁺", "spin": "doublet", "shape": "octahedral", "donors": {"ring N (like atom 2) of CH₂N₅": 1, "H₂O": 5}, "free_energy_above_it_with_no_outer_waters_kJ_per_mol": {"ωB97M-V": -3.2, "PBE0-D3(BJ)": -5.1, "r²SCAN-D4": -8.4, "LC-ωPBE-D3(BJ)": -4.4}}, {"form": "[Cu(CH₂N₅)(H₂O)₄]⁺", "spin": "doublet", "shape": "square pyramidal", "donors": {"ring N (like atom 1) of CH₂N₅": 1, "H₂O": 4}, "free_energy_above_it_with_no_outer_waters_kJ_per_mol": {"ωB97M-V": 1.8, "PBE0-D3(BJ)": -2.1, "r²SCAN-D4": 1.2, "LC-ωPBE-D3(BJ)": -4.4}}], "B3LYP-D4_atoms_Å": "Cu 0.000 0.000 0.000; N 1.197 3.132 0.818; C 2.062 2.043 0.899; N 1.713 0.801 0.528; N 2.780 0.023 0.771; N 3.717 0.760 1.286; N 3.305 2.038 1.379; H 0.981 3.385 -0.150; H 1.570 3.950 1.301; O -0.279 -1.233 2.013; O -1.065 1.519 0.928; O 1.089 -1.620 -0.722; O -1.750 -0.834 -0.560; O -0.004 1.112 -2.040; H 0.563 -1.617 2.305; H -0.537 -0.636 2.733; H -1.792 1.851 0.375; H -0.447 2.286 1.050; H 0.718 -2.478 -0.457; H 1.954 -1.546 -0.264; H -1.694 -1.339 -1.389; H -2.068 -1.466 0.107; H 0.894 1.171 -2.403; H -0.522 0.682 -2.739", "forms_compared_with_outer_waters": {"about": "Each is from its own search, and as DFT left it. Their free energies are by ωB97M-V and the learned potential's vibrations, and are unsure by about 10 kJ/mol. ", "forms": [{"form": "[Cu(CH₂N₅)(H₂O)₅]⁺", "spin": "doublet", "shape": "octahedral", "donors": {"ring N (like atom 1) of CH₂N₅": 1, "H₂O": 5}, "free_energy_kJ_per_mol": 0}, {"form": "[Cu(CH₂N₅)(H₂O)₅]⁺", "spin": "doublet", "shape": "octahedral", "donors": {"ring N (like atom 2) of CH₂N₅": 1, "H₂O": 5}, "free_energy_kJ_per_mol": 8}]}, "its_clusters_with_outer_waters": [{"hydrogen_bonds_given_to_the_outer_waters": 9, "hydrogen_bonds_taken_from_them": 5, "ωB97M-V_charge_on_them_e": 0.33, "B3LYP-D4_bonds_to_the_centre_Å": {"ring N (like atom 1) of CH₂N₅": [1.991], "H₂O": [1.991, 2.058, 2.094, 2.427, 2.471]}, "ωB97M-V_chemical_potential_less_that_with_no_outer_waters_kJ_per_mol": -16.1}], "the_first_cluster's_B3LYP-D4_atoms_Å": "Cu 0.000 0.000 0.000; N 0.563 3.282 -0.319; C 1.602 2.535 0.188; N 1.571 1.190 0.284; N 2.719 0.845 0.887; N 3.392 1.920 1.147; N 2.728 3.009 0.726; H 0.159 2.877 -1.171; H 0.777 4.273 -0.408; O 0.164 -1.235 2.134; O -1.154 1.461 0.958; O 1.097 -1.530 -0.832; O -1.693 -0.993 -0.335; O -0.435 1.200 -2.064; H 1.002 -1.658 2.431; H 0.005 -0.521 2.789; H -2.101 1.444 0.628; H -0.803 2.335 0.672; H 0.591 -2.383 -0.874; H 1.932 -1.731 -0.317; H -1.713 -1.347 -1.263; H -1.790 -1.780 0.255; H 0.046 0.656 -2.721; H -1.386 1.074 -2.287; O -3.088 0.630 -2.614; H -2.976 -0.317 -2.808; H -3.534 1.026 -3.403; O 3.331 -1.828 0.600; H 3.110 -2.194 1.483; H 3.276 -0.851 0.760; O -0.099 1.148 3.530; H -0.730 1.294 4.250; H -0.570 1.405 2.706; O -1.570 -3.106 1.366; H -0.965 -2.497 1.864; H -2.274 -3.375 1.975; O 2.478 0.182 4.455; H 3.244 0.732 4.166; H 1.682 0.606 4.078; O 4.677 1.677 3.602; H 5.468 1.120 3.545; H 4.382 1.803 2.664; O -3.613 1.555 -0.074; H -4.265 0.989 0.367; H -3.507 1.173 -0.979; O 2.507 -2.232 3.232; H 2.572 -1.383 3.749; H 2.392 -2.939 3.884; O -4.314 1.849 -4.739; H -3.756 1.882 -5.532; H -5.128 1.409 -5.033; O -1.648 -2.073 -2.823; H -0.847 -1.667 -3.221; H -1.309 -2.890 -2.404; O 0.802 -0.842 -3.474; H 1.174 -1.139 -2.612; H 1.487 -0.995 -4.142; O -0.357 -3.831 -0.997; H -0.819 -3.808 -0.129; H 0.118 -4.675 -1.027"}, {"species": "[Cu(CH₂N₅)(H₂O)]", "spin": "singlet", "coordination_number": 2, "shape": "linear", "opposite_each_other": ["H₂O and ring N (like atom 1) of CH₂N₅"], "bonds_to_the_centre": [{"donor": "ring N (like atom 1) of CH₂N₅", "B3LYP-D4_lengths_Å": [1.872], "ωB97M-V_bond_orders": [0.32]}, {"donor": "H₂O", "B3LYP-D4_lengths_Å": [1.92], "ωB97M-V_bond_orders": [0.19]}], "ωB97M-V_charges_e": {"Cu": 0.71, "CH₂N₅": -0.81, "H₂O": 0.11}, "most_positive_proton": {"on": "O", "ωB97M-V_charge_e": 0.448, "B3LYP-D4_bond_length_Å": 0.973}, "ωB97M-V_levels_eV": {"highest filled": -8.727, "lowest empty": 0.594}, "ωB97M-V_dipole_D": 17.61, "ωB97M-V_SMD_solvation_energy_kJ_per_mol": -152.6, "B3LYP-D4_zero_point_energy_kJ_per_mol": 203.6, "symmetry_number": 1, "searched": {"relaxations by the learned potential": 660, "constitutions ranked by DFT": 61, "forms that DFT began to relax": 12}, "other_forms": [{"form": "[Cu(CH₂N₅)(H₂O)]", "spin": "singlet", "shape": "linear", "donors": {"ring N (like atom 2) of CH₂N₅": 1, "H₂O": 1}, "free_energy_above_it_with_no_outer_waters_kJ_per_mol": {"ωB97M-V": 4.2, "PBE0-D3(BJ)": 3.7, "r²SCAN-D4": 2.4, "LC-ωPBE-D3(BJ)": 5.1}}], "B3LYP-D4_atoms_Å": "Cu 0.000 0.000 0.000; N -0.389 -2.918 -1.687; C 0.102 -2.918 -0.408; N 0.266 -1.818 0.355; N 0.706 -2.267 1.561; N 0.793 -3.555 1.507; N 0.424 -4.010 0.291; H -0.263 -2.055 -2.211; H -0.179 -3.753 -2.228; O -0.260 1.877 -0.309; H -1.143 2.137 -0.624; H 0.372 2.298 -0.918", "forms_compared_with_outer_waters": {"about": "Each is from its own search, and as DFT left it. Their free energies are by ωB97M-V and the learned potential's vibrations, and are unsure by about 10 kJ/mol. ", "forms": [{"form": "[Cu(CH₂N₅)(H₂O)]", "spin": "singlet", "shape": "linear", "donors": {"ring N (like atom 1) of CH₂N₅": 1, "H₂O": 1}, "free_energy_kJ_per_mol": 0}, {"form": "[Cu(CH₂N₅)(H₂O)₂]", "spin": "singlet", "shape": "T-shaped", "donors": {"ring N (like atom 1) of CH₂N₅": 1, "H₂O": 2}, "free_energy_kJ_per_mol": 1}, {"form": "[Cu(CH₂N₅)(H₂O)]", "spin": "singlet", "shape": "linear", "donors": {"ring N (like atom 2) of CH₂N₅": 1, "H₂O": 1}, "free_energy_kJ_per_mol": 4}]}, "its_clusters_with_outer_waters": [{"hydrogen_bonds_given_to_the_outer_waters": 2, "hydrogen_bonds_taken_from_them": 6, "ωB97M-V_charge_on_them_e": -0.08, "B3LYP-D4_bonds_to_the_centre_Å": {"ring N (like atom 1) of CH₂N₅": [1.875], "H₂O": [1.897]}, "ωB97M-V_chemical_potential_less_that_with_no_outer_waters_kJ_per_mol": -3.2}], "the_first_cluster's_B3LYP-D4_atoms_Å": "Cu 0.000 0.000 0.000; N -1.379 -2.808 -1.228; C -0.361 -2.892 -0.313; N 0.344 -1.838 0.132; N 1.177 -2.327 1.078; N 0.974 -3.600 1.196; N 0.021 -3.996 0.339; H -1.230 -2.124 -1.969; H -1.691 -3.707 -1.591; O -0.463 1.834 0.147; H -1.464 1.904 0.138; H -0.068 2.480 -0.512; O -3.093 1.604 0.124; H -3.160 0.618 0.234; H -3.566 1.979 0.882; O -2.456 -1.918 2.878; H -1.565 -1.615 3.169; H -2.429 -2.897 2.996; O 0.758 3.588 -1.395; H 1.532 3.765 -0.801; H 1.137 3.217 -2.207; O 0.110 -1.260 3.718; H 0.296 -0.358 4.082; H 0.642 -1.330 2.907; O 0.509 -4.063 4.038; H 0.395 -3.101 4.180; H 0.834 -4.105 3.114; O -2.168 -4.649 3.366; H -1.240 -4.526 3.668; H -2.084 -5.176 2.538; O 3.013 -0.220 1.753; H 2.465 -1.014 1.555; H 3.625 -0.147 1.005; O 1.598 2.105 2.172; H 0.796 2.055 1.614; H 2.095 1.269 1.980; O -3.244 -1.107 0.408; H -2.935 -1.404 1.303; H -2.747 -1.670 -0.218; O -1.771 -6.021 0.954; H -1.325 -6.871 1.087; H -1.056 -5.392 0.668; O 2.770 3.919 0.428; H 2.419 3.321 1.132; H 2.799 4.799 0.834; O 0.572 1.292 4.601; H 0.972 1.671 3.780; H 1.263 1.367 5.276"}], "notes_on_the_results": {"doubts": ["[Cu(CH₂N₅)(H₂O)₅]⁺: In a cluster with outer waters: It has an imaginary wavenumber of 106i cm⁻¹, which was counted as real, so it may not be a minimum."]}, "run_times": ["a search by a learned potential (OrbMol-v2, with a cheap continuum), with single points by B3LYP-D4 in C-PCM water in PySCF, 2 runs (15 to 24 atoms): 145 to 476 s each on 16 vCPUs (Intel Xeon).", "relaxation of the likeliest forms by B3LYP-D4 in C-PCM water, in PySCF, 2 runs (24 atoms): 278 to 1,135 s each on 16 vCPUs (AMD EPYC, Intel Xeon).", "a search by a learned potential (OrbMol-v2, with a cheap continuum), with single points and forces by B3LYP-D4 in C-PCM water in PySCF, 4 runs (18 to 24 atoms): 263 to 1,125 s each on 16 vCPUs (AMD EPYC, Intel Xeon).", "a search by a learned potential (OrbMol-v2, with a cheap continuum), with single points by B3LYP-D4 in C-PCM water in PySCF (3 atoms): 18 s on 8 vCPUs (AMD EPYC).", "relaxation of the likeliest forms by B3LYP-D4 in C-PCM water, in PySCF (3 atoms): 17 s on 4 vCPUs (AMD EPYC).", "vibrations by B3LYP-D4 in C-PCM water, in PySCF, 2 runs (2 to 3 atoms): 5 to 7 s each on 4 vCPUs (AMD EPYC).", "def2-TZVPD single points in PySCF, in four functionals in SMD water, and in ωB97M-V also in C-PCM and a vacuum, 12 runs (2 to 24 atoms): 5 to 1,517 s each on 4 vCPUs (AMD EPYC, Intel Xeon).", "vibrations by B3LYP-D4 in C-PCM water, in PySCF, 5 runs (12 to 24 atoms): 89 to 996 s each on 16 vCPUs (AMD EPYC, Intel Xeon).", "a search of outer waters by a learned potential (OrbMol-v2, with a cheap continuum), 5 runs (48 to 60 atoms): 977 to 1,430 s each on 32 vCPUs (AMD EPYC, Intel Xeon).", "relaxation with outer waters by B3LYP-D4 in C-PCM water, in PySCF, 2 runs (60 atoms): 1,076 to 1,250 s each on 32 vCPUs (Intel Xeon).", "def2-TZVPD single points in PySCF, in three functionals in SMD water, 2 runs (60 atoms): 1,342 to 1,420 s each on 32 vCPUs (AMD EPYC).", "vibrations with outer waters by B3LYP-D4 in C-PCM water, in PySCF, 7 runs (48 to 60 atoms): 1,274 to 3,216 s each on 32 vCPUs (AMD EPYC, Intel Xeon).", "relaxation of the likeliest forms by B3LYP-D4 in C-PCM water, in PySCF, 2 runs (15 to 18 atoms): 264 to 680 s each on 8 vCPUs (AMD EPYC).", "a search for forms with more bound waters by a learned potential (OrbMol-v2, with a cheap continuum), with single points by B3LYP-D4 in C-PCM water in PySCF (18 atoms): 92 s on 8 vCPUs (Intel Xeon).", "relaxation with outer waters by B3LYP-D4 in C-PCM water, in PySCF, 3 runs (48 to 51 atoms): 468 to 886 s each on 16 vCPUs (AMD EPYC).", "def2-TZVPD single points in PySCF, in three functionals in SMD water, 3 runs (48 to 51 atoms): 986 to 1,507 s each on 16 vCPUs (AMD EPYC, Intel Xeon).", "relaxation by B3LYP-D4 in C-PCM water, in PySCF (2 atoms): 17 s on 4 vCPUs (AMD EPYC)."]}